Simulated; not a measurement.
{"formula": "Ba2CrTaO6", "space_group": "Fm-3m", "property": "magnetic ordering temperature, exchange couplings and magnons", "method": {"name": "r²SCAN+U (U = 1 eV on Cr) fit to collinear orders' energies, with a classical Monte Carlo", "program": "The DFT code and UppASD 6.0.2", "known_error": "On oxides and fluorides with a U it was mostly too low, and came within a quarter of the measured ordering temperature for 7 of 9 in our first test but only 1 of 11 in a second, where it gave 0.1 to 2 times the measured one, and it was far too high for a ferromagnetic iodide."}, "notes": ["These values belong to the calculated collinear order, which may well not be the real one, and another order would have others.", "The couplings are from the energies of collinear orders, with the relaxed crystal held. 10 runs were made, in cells of up to 40 atoms. The k-meshes have 16 to 36 points.", "The model leaves out anisotropy, which can hold a collinear order against a small gain.", "The Curie–Weiss temperature is much rougher than an ordering temperature, and can have the wrong sign where couplings compete.", "A coupling's neighbours are the number of such pairs that an atom of its first site has, on average.", "With the same couplings, quantum spins S would have mean-field and Curie–Weiss temperatures (S + 1)/S times as large as these classical ones.", "With a U the couplings and magnons may still be too strong. Classical spins order too low, which can hide that in the temperature.", "The values leave out spin–orbit coupling.", "The remaining notes are on the crystal's structure and ground state.", "In our tests on oxides, the gap in r²SCAN with a U missed measured ones by 0.5 eV on average, and was about as often too wide as too narrow.", "r²SCAN+U can choose the wrong magnetic order, or give one to a crystal that really has none."], "caution": "Some of these results are doubtful; see the notes after them.", "values": {"neel_temperature_K": null, "mean_field_temperature_K": null, "curie_weiss_temperature_K": -112, "model_keeps_the_order": false, "magnon_bandwidth_meV": null, "mean_spins_with_what_they_induce_μB": {"Cr": 3.0}, "chief_couplings": [{"pair": "Cr–Cr", "distance_Å": 5.7, "neighbours": 12, "spins": "67% opposed", "J_meV": -2.19}, {"pair": "Cr–Cr", "distance_Å": 8.06, "neighbours": 6, "spins": "parallel", "J_meV": -0.45}]}, "structure": {"cell": {"a": 8.061}, "sites": [["Ba", "8c", 0.25, 0.25, 0.25], ["Cr", "4a", 0, 0, 0], ["Ta", "4b", 0.5, 0.5, 0.5], ["O", "24e", 0.2519, 0, 0]], "relaxed_in": "r²SCAN+U (U = 1 eV on Cr)", "starting_structure": "a calculated one from the Alexandria database"}, "ground_state": {"method": "r²SCAN+U", "program": "dft", "energy_above_hull_meV_per_atom": 0, "magnetic_order": "antiferromagnetic"}, "notes_on_the_results": {"notes": ["They are fitted to E = −Σ J e·e over pairs of unit vectors, so a positive J favours parallel spins. There are 2 couplings, out to 8.1 Å, which take in those of longer bonds. The fit misses the energies by 0.09 meV per spin, where those energies span 19 meV per spin. One of the orders lies 1.0 meV per spin below the calculated order.", "All of one atom's couplings add up to: Cr +6.06 meV. In such a sum each counts as positive where it favours this order. In the model, parallel spins lie 17 meV per spin above this order, with the structure held.", "Cooled in UppASD, the model ends in another collinear order, 0.90 meV per spin below this order. That gain is 22.8% of the cooled state's energy. In that state the Cr–Cr pairs at 5.70 Å that are opposed in this order have a mean cosine of −0.50, and the Cr–Cr pairs at 5.70 Å that are parallel in this order have a mean cosine of 0.00.", "In a classical Monte Carlo (UppASD) the cooled state orders at 11 K, against 30 K in mean field. Since that state isn't the collinear order that was calculated, neither of its temperatures is given as a value.", "The remaining notes are on the crystal's structure and ground state.", "In rougher runs, whose k-points may differ, another magnetic order lies only 1.8 meV per Cr above the one that is given, and has a gap in r²SCAN+U that is about 0.5 eV wider."]}, "run_times": {"this_property": ["r²SCAN+U single point, 8 runs (spin-polarised): from 13 s (20 atoms, 32 k-points) to 51 s (40 atoms, 16 k-points) on 4 vCPUs (AMD EPYC), summing to 3.2 min.", "r²SCAN+U single point, 2 runs (40 atoms, 16 k-points, spin-polarised): 11 to 12 s each on 16 vCPUs (AMD EPYC).", "UppASD, classical Heisenberg Monte Carlo temperature scan with the model's ground state (2 spins and 18 couplings per cell, supercells of some thousands of spins): 40 s on 16 vCPUs (AMD EPYC).", "Together these used 30 vCPU-minutes."]}}